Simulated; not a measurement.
{"title": "SiH₃* → SiH₂* + H*, at two bonded surface atoms (Si–SiH₃ and bare C) on otherwise H-covered 4H-SiC(11-20)", "sort": "decomposition of an adsorbed fragment", "process": "epitaxy on 4H-SiC from the vapour, or its doping, pretreatment or contamination", "equation": "SiH₃* → SiH₂* + H*", "surface": "H-covered 4H-SiC(11-20): the unreconstructed a-plane. Each dangling bond bears H, except at the reacting site. The site is two bonded surface atoms (Si and C), of which the first bears SiH₃ and the second nothing. What it costs to uncover a site isn't counted. In the equation, * marks a group on the surface.", "series": [{"series": "decomposition of an adsorbed fragment, as the reaction changes (crystal: 4H-SiC; face: (11-20); cover of the other sites: H; site: two bonded surface atoms; other atom's group: nothing)", "what_changes": "the reaction", "here": "SiH₃* → SiH₂* + H*, at two bonded surface atoms (Si–SiH₃ and bare C)"}, {"series": "decomposition of an adsorbed fragment, as the face changes (reaction: SiH₃* → SiH₂* + H*; crystal: 4H-SiC; cover of the other sites: H; other atom's group: nothing)", "what_changes": "the face", "here": "(11-20), at two bonded surface atoms (Si–SiH₃ and bare C)"}], "method": {"slab": "The slab has 5 atomic layers, and was built at the bulk's r²SCAN+rVV10 lattice constants. Its lowest layer is held, as is the underside's ending of H. The top's reconstruction and cover were chosen, and weren't tested against others. For this record DFT relaxed all but the 32 held atoms of the slab's 114 (Si₄₁C₄₀H₃₃), in a periodic cell of 10.65 by 10.07 Å at 90° (1.07 nm²) that is 22.5 Å high.", "dft": "Plane-wave PAW DFT in our DFT code, with a cutoff of 510 eV (around which the plane waves fade out), a 2×2 mesh of k-points shifted from Γ by 0.5 and 0.5 of a step, Gaussian smearing of 0.02 eV and a dipole correction. Structures were converged on r²SCAN+rVV10's own forces, to 0.03 eV/Å unless a doubt says otherwise, by our optimiser, in which a learned potential only chooses the next point. Each energy is then a single point with a search for lower electronic states, magnetic ones included. The values in HSE06-D3(BJ), rev-vdW-DF2, RPBE and ωB97M-V are such single points on r²SCAN+rVV10's structures, and not those methods' own minima or saddles. RPBE has no dispersion term, so can put a state that dispersion binds, as it does a large adsorbed molecule, far too high.", "search": "Paths were searched with the potential PET-MAD (PET-MAD-S 1.6, learned from r²SCAN without spin), with D3(BJ) added. From 1 choice of reacting atoms it relaxed 95 poses with the bonds half made, tried to climb from 1 of them to saddles, and drove the bonds from 10 other starts, and found 11 paths, repeats included. One of the lowest paths was then tried in DFT. Each saddle has a negative curvature in DFT, and was followed down on both sides. A lower path, or another reaction altogether, may exist.", "clusters": "A value “on a cluster” is the slab's in ωB97M-V, plus the named method's less ωB97M-V's on CH11Si4, which is cut from each structure around the reacting atoms, with H on its 7 cut bonds. A gas is its own cluster. Those runs are our DFT code's, all-electron and scalar-relativistic, with the functionals in x2c-TZVPPall with added diffuse functions, and with no counterpoise correction. CCSD(T) is on restricted Hartree–Fock orbitals, with a frozen core and frozen natural orbitals, in x2c-TZVPPall, and MP2 adds the step to x2c-QZVPPall with diffuse functions, without extrapolating. Whatever the cluster leaves out, such as most of a molecule's binding by dispersion, stays the hybrid's. As a test of the cut, the change from r²SCAN+rVV10 to ωB97M-V in the barrier differs by 0.02 eV between cluster and slab, or 2% of that value.", "zero_point_terms": "They are harmonic, from the vibrations of 9 atoms at and around the reacting bonds, with all the others held. Each is for r²SCAN+rVV10's own states, and needn't suit a method whose value is between others."}, "known_errors": ["This sort of step missed our check against measurements. Against a barrier that we estimated from the measured lifetime of SiH₃ on Si(001) and an assumed prefactor, with zero-point terms added and the lowest of our mechanisms, r²SCAN+rVV10 was 0.34 eV too low (36% of its size). On the same structures the error was 0.34 eV (37%) in HSE06-D3(BJ), 0.53 eV (56%) in rev-vdW-DF2, 0.40 eV (43%) in RPBE.", "In 94 random steps of this kind, a second search with two to four times the tries found a path more than 0.1 eV lower, or one with no barrier, in 6, where barriers averaged 1.0 eV. Six slower ones hadn't ended, and neither search can find a mechanism that wasn't among its routes.", "On our structures, mostly of non-metals, VASP's single points repeated 133 of r²SCAN+rVV10's barriers to 0.008 eV on average (1% of their mean size), and 159 reaction energies to 0.012 eV (1%). A finer k-mesh moved such values by under 0.01 eV on average (under 1%), and by 0.17 eV at most.", "Energies are electronic ones, extrapolated to no smearing, with no zero-point, thermal or entropy terms and no spin–orbit coupling. They hold for this slab and coverage, and the slab's size wasn't varied for this case."], "reacting_bonds": {"site_and_mechanism": "the group's H moves to a surface C atom that is bonded to its site", "bonds_to_form": ["H113–C8"], "bonds_to_break": ["Si111–H113"]}, "outcome": "One saddle was found on the path.", "values": [{"quantity": "barrier", "definition": "The energy of the saddle less that of the surface before the step.", "eV": {"r²SCAN+rVV10": 1.19, "CCSD(T) on a cluster": 1.27, "HSE06-D3(BJ)": 1.16, "rev-vdW-DF2": 1.09, "RPBE": 1.13, "ωB97M-V": 1.29}, "agreement": "The slab's 4 methods with dispersion span 0.20 eV, or 17% of r²SCAN+rVV10's value.", "zero_point_term_to_add_eV": {"r²SCAN+rVV10": -0.09}}, {"quantity": "reverse barrier", "definition": "The energy of the saddle less that of the path's end.", "eV": {"r²SCAN+rVV10": 1.75, "CCSD(T) on a cluster": 1.93, "HSE06-D3(BJ)": 1.85, "rev-vdW-DF2": 1.65, "RPBE": 1.64, "ωB97M-V": 1.92}, "agreement": "The slab's 4 methods with dispersion span 0.27 eV, or 15% of r²SCAN+rVV10's value.", "zero_point_term_to_add_eV": {"r²SCAN+rVV10": -0.15}}, {"quantity": "reaction energy", "definition": "The energy of the path's end less that of the surface before the step. It's negative where the step releases energy. The product is the minimum in which this path ends, and may not be the lowest.", "eV": {"r²SCAN+rVV10": -0.56, "CCSD(T) on a cluster": -0.66, "HSE06-D3(BJ)": -0.68, "rev-vdW-DF2": -0.56, "RPBE": -0.51, "ωB97M-V": -0.63}, "agreement": "The slab's 4 methods with dispersion agree on the sign, and span 0.12 eV, or 21% of r²SCAN+rVV10's value. RPBE, without dispersion, has the same sign as r²SCAN+rVV10.", "zero_point_term_to_add_eV": {"r²SCAN+rVV10": 0.05}}], "rate_constants": {"about": "log₁₀ of rates in s⁻¹ over one saddle at one site, by harmonic transition-state theory. Each takes its method's energies, and r²SCAN+rVV10's quantum vibrations of the atoms that the zero-point terms cover, with those under 50 cm⁻¹ raised to that. The spread is that of the methods with dispersion. It isn't the whole error, since tunnelling, other paths, anharmonic motion and the other atoms' entropy are left out. None is given where a barrier is too low for the theory, or from a molecule that the method binds by under 3kT. They haven't been checked against measurements, and aren't rates of growth or etching.", "tables": [{"of": "From the surface before the step over the saddle.", "rates": [{"celsius": 1100, "log10_per_second": {"r²SCAN+rVV10": 8.8, "CCSD(T) on a cluster": 8.5, "HSE06-D3(BJ)": 8.9, "rev-vdW-DF2": 9.2, "RPBE": 9.0, "ωB97M-V": 8.4}, "spread_in_decades": 0.8}, {"celsius": 1350, "log10_per_second": {"r²SCAN+rVV10": 9.5, "CCSD(T) on a cluster": 9.2, "HSE06-D3(BJ)": 9.5, "rev-vdW-DF2": 9.8, "RPBE": 9.6, "ωB97M-V": 9.1}, "spread_in_decades": 0.7}, {"celsius": 1600, "log10_per_second": {"r²SCAN+rVV10": 9.9, "CCSD(T) on a cluster": 9.7, "HSE06-D3(BJ)": 10.0, "rev-vdW-DF2": 10.2, "RPBE": 10.1, "ωB97M-V": 9.7}, "spread_in_decades": 0.5}]}, {"of": "Backwards from the path's end over the saddle.", "rates": [{"celsius": 1100, "log10_per_second": {"r²SCAN+rVV10": 7.1, "CCSD(T) on a cluster": 6.4, "HSE06-D3(BJ)": 6.7, "rev-vdW-DF2": 7.4, "RPBE": 7.5, "ωB97M-V": 6.5}, "spread_in_decades": 1.0}, {"celsius": 1350, "log10_per_second": {"r²SCAN+rVV10": 8.0, "CCSD(T) on a cluster": 7.5, "HSE06-D3(BJ)": 7.7, "rev-vdW-DF2": 8.3, "RPBE": 8.4, "ωB97M-V": 7.5}, "spread_in_decades": 0.8}, {"celsius": 1600, "log10_per_second": {"r²SCAN+rVV10": 8.7, "CCSD(T) on a cluster": 8.3, "HSE06-D3(BJ)": 8.5, "rev-vdW-DF2": 9.0, "RPBE": 9.0, "ωB97M-V": 8.3}, "spread_in_decades": 0.7}]}]}, "states": {"about": "All of these are r²SCAN+rVV10's, unless a key names another method. An atom's number is its place in the cell, and a bonded neighbour is any atom within about 1.3 times the sum of the covalent radii, which at a saddle can be a mere contact. Energies count from the surface before the step, with any arriving gas far away. An imaginary wavenumber is from DFT's curvature along a direction that the optimiser's model gave, so its size is a lower limit. Stiff vibrations are the harmonic ones above 1300 cm⁻¹, of the atoms around the reacting bonds alone. Bader's charges are left out where their basins were doubtful, and on a slab with covalent bonds between like atoms, where their signs can mislead. Löwdin's are on another scale, and are too positive by the electrons that their orbitals miss, as their mean shows. Atoms' moments are Hirshfeld's. A slab's gap and edges are those of the whole thin slab at its k-points, surface states and underside included, so they aren't the material's own. Those points omit Γ, so they can overstate even the slab's gap, and serve only to compare states. The dipole is the whole cell's, and is positive where its positive end is on top.", "in_order": [{"state": "the surface before the step", "is": "a minimum", "energy_eV": 0.0, "lengths_Å": {"H113–C8": 3.54, "Si111–H113": 1.49}, "stiff_vibrations_per_cm": [2156, 2191, 2198, 2209], "bonded_neighbours_Å": {"C8": "Si6 1.84, Si26 1.84, Si9 1.84", "Si111": "H112 1.49, H114 1.49, H113 1.49, Si9 2.36", "H113": "Si111 1.49"}, "bader_charges_e": {"C8": -2.29, "Si111": 1.96, "H113": -0.68}, "loewdin_charges_e": {"C8": -0.78, "Si111": 0.33, "H113": -0.06, "mean of all atoms": 0.04}, "moments_muB": {"cell": 1.0, "C8": 0.59}, "gap_eV": {"r²SCAN+rVV10": 1.79, "HSE06-D3(BJ)": 2.47}, "band_edges_from_the_vacuum_eV": {"r²SCAN+rVV10": {"highest_filled": -5.65, "lowest_empty": -3.86}, "HSE06-D3(BJ)": {"highest_filled": -6.04, "lowest_empty": -3.57}}, "dipole_e_Å": -0.11}, {"state": "the path's start", "is": "a minimum", "energy_eV": 0.0, "lengths_Å": {"H113–C8": 3.54, "Si111–H113": 1.49}}, {"state": "the saddle", "is": "a saddle", "energy_eV": 1.19, "lengths_Å": {"H113–C8": 1.58, "Si111–H113": 1.73}, "angles_deg": {"Si111–H113–C8": 119}, "imaginary_wavenumber_per_cm": 1614, "stiff_vibrations_per_cm": [2161, 2174, 2212], "bonded_neighbours_Å": {"C8": "Si6 1.84, Si26 1.86, Si9 1.86", "Si111": "H112 1.49, H114 1.49, H113 1.73, Si9 2.32", "H113": "Si111 1.73"}, "bader_charges_e": {"C8": -2.29, "Si111": 1.53, "H113": -0.28}, "loewdin_charges_e": {"C8": -0.85, "Si111": 0.28, "H113": 0.05, "mean of all atoms": 0.04}, "moments_muB": {"cell": 1.0, "C8": 0.38, "Si111": 0.31}, "gap_eV": {"r²SCAN+rVV10": 1.5, "HSE06-D3(BJ)": 2.03}, "dipole_e_Å": -0.05}, {"state": "the path's end", "is": "a minimum", "energy_eV": -0.56, "lengths_Å": {"H113–C8": 1.1, "Si111–H113": 3.29}, "stiff_vibrations_per_cm": [2141, 2178, 2199, 3020], "bonded_neighbours_Å": {"C8": "H113 1.10, Si6 1.86, Si26 1.87, Si9 1.87", "Si111": "H112 1.49, H114 1.49, Si9 2.35", "H113": "C8 1.10"}, "loewdin_charges_e": {"C8": -0.94, "Si111": 0.18, "H113": 0.21, "mean of all atoms": 0.04}, "moments_muB": {"cell": 1.0, "Si111": 0.74}, "gap_eV": {"r²SCAN+rVV10": 2.11, "HSE06-D3(BJ)": 2.53}, "dipole_e_Å": -0.08}]}, "structures": {"about": "Positions in Å of the reacting groups and the atoms that hold them, with the vacuum along +z. The slab is periodic in its plane, so two bonded atoms may be printed a cell apart. The minima and saddles are r²SCAN+rVV10's.", "the path's start": "Si6 6.23 2.52 13.34; C8 6.13 4.35 13.18; Si9 4.44 5.06 13.39; Si26 7.12 5.05 11.80; Si111 3.79 4.65 15.62; H112 3.58 3.24 16.05; H113 4.93 5.20 16.40; H114 2.58 5.42 16.00", "the saddle": "Si6 6.23 2.52 13.32; C8 6.16 4.36 13.26; Si9 4.44 5.05 13.32; Si26 7.13 5.05 11.83; Si111 4.58 4.65 15.60; H112 4.32 3.37 16.30; H113 6.12 4.65 14.81; H114 4.27 5.79 16.51", "the path's end": "Si6 6.22 2.53 13.33; C8 6.20 4.39 13.30; Si9 4.46 5.06 13.38; Si26 7.11 5.04 11.80; Si111 3.73 4.65 15.58; H112 3.38 3.29 16.08; H113 6.73 4.72 14.21; H114 2.74 5.63 16.10"}, "run_times": ["relaxations with the learned potential PET-MAD and D3(BJ) (114 atoms): 40 s on 8 vCPUs (AMD EPYC).", "search for the step's paths with the learned potential PET-MAD and D3(BJ) (114 atoms): 734 s on 16 vCPUs (AMD EPYC).", "r²SCAN+rVV10 relaxation in our DFT code, with the learned potential PET-MAD choosing the steps (114 atoms): 368 s on 16 vCPUs (Intel Xeon Platinum 8375C).", "r²SCAN+rVV10 single point in our DFT code, with a search for lower electronic states, 4 runs (114 atoms): 72 to 187 s each on 16 vCPUs (AMD EPYC, Intel Xeon).", "r²SCAN+rVV10 search for saddles and their ends in our DFT code, with the learned potential PET-MAD choosing the steps (114 atoms): 1,133 s on 16 vCPUs (Intel Xeon).", "rev-vdW-DF2 single point in our DFT code, with a search for lower electronic states (114 atoms): 109 s on 16 vCPUs (Intel Xeon).", "RPBE single point in our DFT code, with a search for lower electronic states (114 atoms): 53 s on 16 vCPUs (AMD EPYC).", "HSE06-D3(BJ) single point in our DFT code, with a search for lower electronic states (114 atoms): 254 s on 16 vCPUs (AMD EPYC).", "ωB97M-V single point in our DFT code, with a search for lower electronic states (114 atoms): 871 s on 16 vCPUs (AMD EPYC).", "rev-vdW-DF2 single points on 2 structures in our DFT code, with a search for lower electronic states (114 atoms): 220 s on 16 vCPUs (Intel Xeon).", "RPBE single points on 2 structures in our DFT code, with a search for lower electronic states (114 atoms): 219 s on 16 vCPUs (Intel Xeon).", "HSE06-D3(BJ) single points on 2 structures in our DFT code, with a search for lower electronic states (114 atoms): 577 s on 16 vCPUs (Intel Xeon).", "ωB97M-V single points on 2 structures in our DFT code, with a search for lower electronic states (114 atoms): 2,330 s on 16 vCPUs (Intel Xeon).", "r²SCAN+rVV10 force constants by finite differences in our DFT code, 3 runs (114 atoms): 536 to 1,152 s each on 16 vCPUs (AMD EPYC, Intel Xeon).", "single points of a molecule or a capped cluster in HSE06-D3(BJ), ωB97M-V, r²SCAN+rVV10, in a triple-zeta basis, in our DFT code, 3 runs (16 atoms): 20 to 32 s each on 8 vCPUs (Intel Xeon).", "CCSD(T) of a molecule or a capped cluster in a triple-zeta basis, with MP2 in a quadruple-zeta one, in our DFT code, 3 runs (16 atoms): 251 to 358 s each on 8 vCPUs (Intel Xeon)."]}